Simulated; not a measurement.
{"formula": "Au2ZrSn", "space_group": "I4/mmm", "property": "plasma frequency and Fermi velocity", "method": {"name": "r²SCAN", "program": "The DFT code and BoltzTraP2 26.3.1", "known_error": "In our tests on 28 metals, its plasma frequencies missed the measured ones by 13% in the median and were mostly too high, most of all in the magnets Fe and FeSn, at 1.7 and 2.6 times the measured."}, "notes": ["BoltzTraP2 interpolated the bands from 288 irreducible k-points. The sums over the Fermi surface are at 300 K, without spin–orbit coupling. The plasma frequency is Drude's, unscreened. All electrons are taken to have one mean free path λ, which isn't calculated. Correlations that make electrons heavier are left out."], "values": {"plasma_frequency_eV": 5.7, "rms_fermi_velocity_1e5_m_per_s": 7.72, "resistivity_times_mean_free_path_1e-16_ohm_m2": 12.4, "lowest_plasma_frequency_eV": 5.32, "highest_plasma_frequency_eV": 6.39, "resistivity_times_mean_free_path_along_best_axis_1e-16_ohm_m2": 10.4, "resistivity_times_mean_free_path_along_worst_axis_1e-16_ohm_m2": 13.7}, "structure": {"cell": {"a": 4.296, "c": 8.577}, "sites": [["Au", "4d", 0, 0.5, 0.25], ["Zr", "2a", 0, 0, 0], ["Sn", "2b", 0, 0, 0.5]], "relaxed_in": "r²SCAN", "starting_structure": "a calculated one from the Alexandria database"}, "ground_state": {"method": "r²SCAN", "program": "dft", "energy_above_hull_meV_per_atom": 97, "magnetic_order": "none"}, "notes_on_the_results": {"notes": ["The plasma frequency is 5.32 eV in the ab plane and 6.39 along c, with a root mean square of 5.70. On their own k-mesh, these sums have 0.41 states per eV and atom at the Fermi level.", "The resistivity times λ is 13.7 × 10⁻¹⁶ Ω m² in the ab plane and 10.4 along c, with a harmonic mean of 12.4."]}, "run_times": {"this_property": ["r²SCAN single point with band energies, 3 runs (4 atoms, 600 k-points): from 12 s (bands at 100 k-points) to 17 s (bands at 320 k-points) on 4 vCPUs (Intel Xeon), summing to 41 s.", "BoltzTraP2, band interpolation and Boltzmann transport, 2 runs (4 atoms, 3 bands): 7 s (100 irreducible k-points) and 8 s (288 irreducible k-points) on 4 vCPUs (AMD EPYC).", "Together these used 3.7 vCPU-minutes."]}}